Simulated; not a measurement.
{"formula": "Pb2ZnTeO6", "space_group": "C2/m", "property": "Bader charges", "method": {"name": "r²SCAN, with Bader's analysis of the density", "program": "our DFT code", "known_error": "In our tests on over 100 crystals, our DFT code's and VASP's mean charges of an element differed by 0.01 e in the median, and by about 0.3 e at most, in perchlorates, where our DFT code's match a calculation with all the electrons."}, "notes": ["A Bader charge is not an oxidation state: in a salt it's usually smaller, and in an alloy it also counts how the atoms share the space.", "Our own script averages the atoms' charges, and gives any maximum of the density on a bond between two like atoms of a non-metal or metalloid to those atoms.", "The values leave out spin–orbit coupling.", "The remaining notes are on the crystal's structure and ground state.", "The gap of an oxide of Zn, Cd, In or tetravalent Sn in r²SCAN is often half the real one."], "values": {"mean_charges_e": {"Pb": 1.45, "Zn": 1.45, "Te": 3.4, "O": -1.29}, "mean_basin_volumes_Å3": {"Pb": 19.2, "Zn": 8.5, "Te": 8.3, "O": 12.3}}, "structure": {"cell": {"a": 9.759, "b": 5.665, "c": 5.73, "beta": 125.59}, "sites": [["Pb", "4i", 0.2486, 0, 0.7413], ["Zn", "2a", 0, 0, 0], ["Te", "2d", 0, 0.5, 0.5], ["O", "4i", 0.26, 0, 0.2072], ["O", "8j", 0.0306, 0.2588, 0.2945]], "relaxed_in": "r²SCAN", "starting_structure": "a calculated one from the Open Quantum Materials Database"}, "ground_state": {"method": "r²SCAN", "program": "our DFT code", "energy_above_hull_meV_per_atom": 33, "magnetic_order": "none"}, "run_times": {"this_property": ["Our DFT code, r²SCAN single point with Bader charges (10 atoms, 300 k-points): 30 s on 4 vCPUs (Intel Xeon)."]}}